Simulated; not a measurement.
{"material": "amorphous Si₀.₇Al₀.₃O₀.₇₄N₀.₇₄ on monolayer MoS₂", "family": "amorphous insulators on monolayer channels", "design": {"channel": "MoS2", "host": "Si", "guest": "Al", "share": 0.3, "nitrogen": 0.5}, "what": "one periodic stack of amorphous Si₀.₇Al₀.₃O₀.₇₄N₀.₇₄ and monolayer MoS₂, with two interfaces", "formula": "Al17Mo12H8N43O43S24Si39", "method": "A stack is periodic, with one perfect trigonal prismatic sheet of 12 formula units between the two faces of a film of the insulator. The film was melted and quenched alone by the learned potential PET-MAD, with every mass set to 25 u, and four hydrogens on each face, which extra anions balance (two H₂O in an oxide). Restraints kept it within 21 Å, the anions apart, and each hydrogen on an anion near its face. That potential, with D3's dispersion, laid the sheet on the film and set the stack's height. Then r²SCAN+rVV10 relaxed its atoms for up to about eight steps at Γ, and r²SCAN at one other k-point lined up the sheet and the film's middle by the potentials at their atoms. The insulator's edges are medians over 6 cells of the glass alone, which PET-MAD quenched and r²SCAN relaxed. They are from PBE0 with 1/ε∞ of exact exchange, in one snapshot of PET-MAD's zero-point and 300 K vibrations. The sheet is cut from the 2H crystal, as r²SCAN+rVV10 relaxes that. Its edges are the free sheet's in HSE06, each moved as spin–orbit coupling moves r²SCAN's. The code is our DFT code, but for the crystal, the spin–orbit shifts and the glass's ε∞, which are VASP's.", "check_against_measurements": {"summary": "This method failed its check, against 20 barriers for holes by photoemission on MoS₂ and WS₂ of one or more layers. A change of insulator was 1.31 eV off (root mean square), where 0.5 was allowed and predicting no change gives 1.28. The values were 1.0 eV off, and the worst, one each of TiO₂ and ZnO, 2.5 eV. Three changes of channel on silica were 0.95 eV off, against 0.57. Six conduction edges by internal photoemission were from 0.4 eV too low to 1.4 eV too high. These figures are from before hydrogen was tethered to the anions in the melt. The channel's gap, which the barrier for electrons subtracts, is unchecked, as are the density, the permittivity and the bonds.", "properties": {}}, "caveats": ["The barriers rest on the dipoles of the film's faces, which the potential and the assumed amount of hydrogen set, and the standard errors leave that out. The potential feels no long-range field, and nothing keeps a film unpolarised. So a stack's barriers are for the film's middle, between faces whose own can differ by 2 eV. An insulator that is grown on a sheet may meet it quite differently, and its screening of the sheet's gap isn't included.", "A stack has a gap if r²SCAN gives it over 0.3 eV at its one k-point. The others are averaged in, and the mean is unsound if they are the majority.", "By our own rule, a cell is partly crystallised if its cations' strongest Bragg peak is over half a perfect crystal's. Glassy ones have 0.15 to 0.4 of it, and some lie between.", "The hybrid's gaps of these glasses can miss those of real films by about 2 eV either way. Silica's is 9.9 eV against a measured 8.9 (Afanas'ev and Stesmans, 2000).", "The quick quench leaves defects in some films, such as molecules of water, or silicon with under four anions."], "against_photoemission": "This very pair wasn't compared. In the check's SiO₂ on monolayer MoS₂, the insulator's conduction edge over the channel's valence edge is 1.41 eV above one group's measured value. In the check's SiO₂ on multilayer MoS₂, the insulator's conduction edge over the channel's valence edge is 0.97 eV above one group's measured value. Nitrogen moves the valence edge, and this design may miss by another amount.", "this_stack": {"electron_barrier_ev": 3.376, "hole_barrier_ev": 0.497, "r2scan_gap_at_one_k_point_ev": 1.089}, "mean_of_all_stacks": {"electron_barrier_ev": 2.565, "hole_barrier_ev": 1.308, "percent_with_a_gap": 75.0}, "partly_crystallised": false, "strongest_bragg_peak_of_the_cations": 0.265, "closest_pair_across_without_hydrogen": {"atoms": "S–O", "angstrom": 3.1}, "hydrogens_on_no_anion": 0, "oxygens_with_two_or_more_hydrogens": 1, "silicons_with_under_four_anions": 4, "quench_ps": 13.8, "structure_from_learned_potential": {"lattice_angstrom": [[11.0, 0.0, 0.0], [-5.5, 9.526, 0.0], [0.0, 0.0, 27.121]], "sites_fractional": [["Mo", 0.172, 0.6444, 0.0538], ["S", 0.8399, 0.3115, 0.9976], ["S", 0.8385, 0.3139, 0.1118], ["Mo", 0.3387, 0.9789, 0.0549], ["S", 0.0052, 0.6454, 0.9962], ["S", 0.004, 0.6447, 0.1093], ["Mo", 0.1718, 0.1466, 0.0547], ["S", 0.8381, 0.8133, 0.9968], ["S", 0.8388, 0.8126, 0.1114], ["Mo", 0.3382, 0.4791, 0.0543], ["S", 0.0059, 0.1467, 0.9973], ["S", 0.0056, 0.1466, 0.1122], ["Mo", 0.5064, 0.812, 0.0546], ["S", 0.1718, 0.4782, 0.9967], ["S", 0.1721, 0.4799, 0.1118], ["Mo", 0.5045, 0.3124, 0.0545], ["S", 0.1734, 0.981, 0.997], ["S", 0.1711, 0.9789, 0.1118], ["Mo", 0.6714, 0.646, 0.0543], ["S", 0.3378, 0.3126, 0.9971], ["S", 0.3384, 0.3133, 0.1118], ["Mo", 0.8397, 0.9804, 0.0547], ["S", 0.5048, 0.6455, 0.9968], ["S", 0.5054, 0.6452, 0.112], ["Mo", 0.6722, 0.1463, 0.0548], ["S", 0.3401, 0.8122, 0.9977], ["S", 0.3378, 0.8107, 0.1115], ["Mo", 0.837, 0.478, 0.0537], ["S", 0.5045, 0.1446, 0.9977], ["S", 0.5056, 0.1467, 0.1121], ["Mo", 0.0052, 0.813, 0.0537], ["S", 0.6704, 0.4796, 0.9974], ["S", 0.6718, 0.4799, 0.1115], ["Mo", 0.0059, 0.3129, 0.0548], ["S", 0.6737, 0.9802, 0.9976], ["S", 0.6729, 0.9801, 0.112], ["Si", 0.4295, 0.3881, 0.3681], ["N", 0.3189, 0.401, 0.6432], ["N", 0.4991, 0.1723, 0.2939], ["Si", 0.1974, 0.5283, 0.7315], ["Si", 0.1552, 0.2946, 0.32], ["O", 0.6849, 0.9253, 0.6579], ["O", 0.6716, 0.3573, 0.7306], ["N", 0.0824, 0.5684, 0.5625], ["N", 0.6655, 0.6904, 0.5287], ["Si", 0.5973, 0.4153, 0.7679], ["N", 0.802, 0.5018, 0.3055], ["N", 0.6579, 0.7275, 0.7256], ["O", 0.3675, 0.6617, 0.5266], ["Al", 0.7058, 0.8747, 0.4012], ["O", 0.2928, 0.0023, 0.4743], ["Si", 0.9707, 0.4311, 0.5295], ["Al", 0.6303, 0.2822, 0.5119], ["O", 0.2707, 0.8747, 0.8977], ["N", 0.4759, 0.9096, 0.318], ["Al", 0.5934, 0.8597, 0.2913], ["Al", 0.8255, 0.1052, 0.3112], ["Si", 0.7386, 0.1821, 0.4088], ["O", 0.7316, 0.172, 0.7625], ["O", 0.7365, 0.9204, 0.335], ["Si", 0.0403, 0.2024, 0.7288], ["N", 0.8378, 0.8594, 0.4406], ["O", 0.3379, 0.6256, 0.3463], ["N", 0.3687, 0.606, 0.7112], ["N", 0.3666, 0.9398, 0.23], ["N", 0.7917, 0.3101, 0.5574], ["N", 0.7399, 0.8138, 0.8604], ["Si", 0.2593, 0.6842, 0.5621], ["Al", 0.2604, 0.5042, 0.4006], ["O", 0.419, 0.2401, 0.6565], ["N", 0.5838, 0.4119, 0.4837], ["N", 0.0586, 0.7107, 0.2242], ["Si", 0.3464, 0.978, 0.7673], ["N", 0.9363, 0.769, 0.3573], ["N", 0.281, 0.2554, 0.3404], ["N", 0.1883, 0.8876, 0.7338], ["N", 0.9055, 0.6867, 0.7126], ["Si", 0.9819, 0.3997, 0.3478], ["O", 0.3808, 0.195, 0.8845], ["Si", 0.8434, 0.1671, 0.5469], ["N", 0.6711, 0.3069, 0.8984], ["O", 0.0056, 0.1665, 0.2982], ["N", 0.2348, 0.6178, 0.4431], ["N", 0.6976, 0.2728, 0.4463], ["Si", 0.2217, 0.904, 0.4271], ["Si", 0.5049, 0.0284, 0.2743], ["O", 0.2967, 0.849, 0.5544], ["Si", 0.6772, 0.9231, 0.8706], ["N", 0.1662, 0.9784, 0.2823], ["Si", 0.3955, 0.564, 0.2996], ["O", 0.4723, 0.6091, 0.8067], ["O", 0.7036, 0.5783, 0.7949], ["Si", 0.4025, 0.7315, 0.4703], ["N", 0.5544, 0.7354, 0.4471], ["Al", 0.6184, 0.6254, 0.8451], ["O", 0.4583, 0.8975, 0.4811], ["O", 0.9012, 0.1151, 0.6972], ["N", 0.2692, 0.6398, 0.6221], ["Si", 0.0966, 0.8637, 0.334], ["Si", 0.361, 0.8071, 0.8685], ["N", 0.7761, 0.7225, 0.6288], ["O", 0.8689, 0.1355, 0.603], ["Al", 0.2332, 0.198, 0.8489], ["O", 0.9681, 0.4087, 0.6379], ["O", 0.2033, 0.9856, 0.3754], ["N", 0.1605, 0.7592, 0.3098], ["O", 0.0715, 0.0693, 0.8697], ["O", 0.4965, 0.518, 0.3279], ["Si", 0.0694, 0.6052, 0.4374], ["O", 0.9781, 0.1946, 0.7854], ["O", 0.7129, 0.032, 0.4201], ["N", 0.7735, 0.0879, 0.8559], ["O", 0.5016, 0.1216, 0.5356], ["N", 0.7126, 0.1977, 0.6626], ["Al", 0.8115, 0.7307, 0.754], ["N", 0.4655, 0.4256, 0.74], ["Si", 0.1276, 0.9931, 0.7593], ["O", 0.5512, 0.3098, 0.8145], ["N", 0.0604, 0.7623, 0.4427], ["Si", 0.436, 0.3632, 0.6216], ["N", 0.2583, 0.0649, 0.8033], ["O", 0.271, 0.3701, 0.8463], ["Si", 0.0783, 0.7307, 0.7027], ["Si", 0.6377, 0.6358, 0.5862], ["Si", 0.8705, 0.6482, 0.6504], ["N", 0.5529, 0.3407, 0.3774], ["Si", 0.3894, 0.9714, 0.5141], ["Si", 0.9012, 0.7567, 0.4229], ["N", 0.108, 0.3644, 0.3684], ["O", 0.9583, 0.4892, 0.4762], ["O", 0.4977, 0.6935, 0.265], ["Al", 0.3314, 0.0204, 0.8584], ["Si", 0.8049, 0.3487, 0.6239], ["Si", 0.5452, 0.3316, 0.8738], ["O", 0.9859, 0.7841, 0.8831], ["Al", 0.3192, 0.2896, 0.6999], ["N", 0.8095, 0.2424, 0.3518], ["O", 0.006, 0.4373, 0.2891], ["N", 0.9895, 0.5379, 0.3802], ["O", 0.5272, 0.8785, 0.8921], ["N", 0.3964, 0.9223, 0.8172], ["O", 0.9858, 0.2888, 0.5204], ["Si", 0.7887, 0.0916, 0.655], ["N", 0.678, 0.045, 0.2589], ["Si", 0.1983, 0.8469, 0.2518], ["Al", 0.5716, 0.5744, 0.476], ["O", 0.7635, 0.0182, 0.5202], ["Al", 0.3258, 0.1266, 0.3214], ["N", 0.3013, 0.6386, 0.8749], ["Al", 0.6472, 0.3296, 0.3213], ["O", 0.775, 0.477, 0.6348], ["Al", 0.9379, 0.9092, 0.8524], ["Al", 0.3181, 0.7791, 0.3451], ["N", 0.5328, 0.6672, 0.6257], ["Si", 0.8654, 0.5863, 0.3593], ["N", 0.0454, 0.7092, 0.6383], ["O", 0.5636, 0.4839, 0.8846], ["Si", 0.823, 0.1491, 0.8018], ["Al", 0.9841, 0.5783, 0.2741], ["N", 0.1505, 0.1372, 0.7266], ["O", 0.4777, 0.0812, 0.731], ["O", 0.3879, 0.4525, 0.4165], ["O", 0.2547, 0.4259, 0.2797], ["Si", 0.0909, 0.5783, 0.6332], ["O", 0.5601, 0.4565, 0.5852], ["O", 0.1944, 0.5155, 0.7903], ["N", 0.7759, 0.5753, 0.4134], ["Si", 0.3675, 0.5792, 0.6474], ["Si", 0.6406, 0.1994, 0.7191], ["Si", 0.2972, 0.5264, 0.835], ["Si", 0.6703, 0.7705, 0.6637], ["Al", 0.7267, 0.854, 0.4951], ["N", 0.1146, 0.6, 0.7048], ["Si", 0.655, 0.4024, 0.4298], ["O", 0.1297, 0.3631, 0.7133], ["O", 0.3188, 0.8543, 0.401], ["O", 0.9602, 0.8917, 0.7851], ["Si", 0.4934, 0.5952, 0.7439], ["H", 0.7156, 0.0711, 0.224], ["H", 0.3861, 0.898, 0.1998], ["H", 0.1133, 0.021, 0.2655], ["H", 0.0259, 0.705, 0.1891], ["H", 0.715, 0.3457, 0.9314], ["H", 0.6873, 0.2277, 0.8881], ["H", 0.0864, 0.8098, 0.8888], ["H", 0.9374, 0.7402, 0.9137]]}, "structure_after_r2scan": {"lattice_angstrom": [[11.0, 0.0, 0.0], [-5.5, 9.526, 0.0], [0.0, 0.0, 27.121]], "sites_fractional": [["Mo", 0.1766, 0.6157, 0.0545], ["S", 0.8431, 0.2818, 0.9976], ["S", 0.8423, 0.2832, 0.1127], ["Mo", 0.3424, 0.9491, 0.0557], ["S", 0.0093, 0.6164, 0.9968], ["S", 0.0088, 0.6138, 0.111], ["Mo", 0.1759, 0.1166, 0.056], ["S", 0.8423, 0.7831, 0.9979], ["S", 0.8435, 0.7831, 0.1132], ["Mo", 0.3429, 0.4502, 0.0555], ["S", 0.0101, 0.1166, 0.998], ["S", 0.0096, 0.1172, 0.1135], ["Mo", 0.5097, 0.7829, 0.0555], ["S", 0.1767, 0.4489, 0.9972], ["S", 0.1763, 0.4504, 0.1129], ["Mo", 0.5086, 0.2823, 0.0556], ["S", 0.1764, 0.9511, 0.9982], ["S", 0.1755, 0.9488, 0.1133], ["Mo", 0.6756, 0.6169, 0.0558], ["S", 0.3419, 0.2831, 0.9982], ["S", 0.343, 0.2836, 0.1134], ["Mo", 0.8439, 0.9504, 0.0558], ["S", 0.5094, 0.6168, 0.9977], ["S", 0.5091, 0.6166, 0.1134], ["Mo", 0.6757, 0.1161, 0.0552], ["S", 0.344, 0.7834, 0.998], ["S", 0.3419, 0.7814, 0.1128], ["Mo", 0.8417, 0.4487, 0.0546], ["S", 0.5078, 0.1149, 0.9979], ["S", 0.5094, 0.116, 0.1132], ["Mo", 0.0095, 0.783, 0.0551], ["S", 0.6741, 0.4508, 0.9986], ["S", 0.6762, 0.4493, 0.113], ["Mo", 0.01, 0.2833, 0.0555], ["S", 0.6779, 0.9499, 0.998], ["S", 0.6764, 0.9501, 0.1131], ["Si", 0.4238, 0.3949, 0.3661], ["N", 0.3234, 0.4206, 0.6431], ["N", 0.4953, 0.1789, 0.2922], ["Si", 0.2052, 0.5382, 0.7331], ["Si", 0.1486, 0.2997, 0.3184], ["O", 0.697, 0.941, 0.6643], ["O", 0.6673, 0.3631, 0.7305], ["N", 0.0815, 0.5751, 0.5627], ["N", 0.6705, 0.7048, 0.5299], ["Si", 0.593, 0.4206, 0.7678], ["N", 0.7976, 0.5103, 0.3044], ["N", 0.6619, 0.7365, 0.7276], ["O", 0.3639, 0.6684, 0.526], ["Al", 0.7005, 0.88, 0.401], ["O", 0.2923, 0.0113, 0.4729], ["Si", 0.9692, 0.4409, 0.5286], ["Al", 0.6275, 0.2903, 0.5105], ["O", 0.2754, 0.8798, 0.8998], ["N", 0.4703, 0.9151, 0.3166], ["Al", 0.5875, 0.8637, 0.2906], ["Al", 0.8189, 0.1098, 0.3106], ["Si", 0.732, 0.1891, 0.4071], ["O", 0.7325, 0.1806, 0.7612], ["O", 0.7296, 0.9239, 0.3344], ["Si", 0.0447, 0.2086, 0.7305], ["N", 0.8352, 0.8688, 0.4401], ["O", 0.3316, 0.6312, 0.3445], ["N", 0.3752, 0.6235, 0.7123], ["N", 0.362, 0.9443, 0.2279], ["N", 0.79, 0.3192, 0.5568], ["N", 0.7441, 0.8187, 0.8621], ["Si", 0.2582, 0.6934, 0.5618], ["Al", 0.2529, 0.5082, 0.399], ["O", 0.4144, 0.253, 0.6578], ["N", 0.582, 0.4218, 0.4834], ["N", 0.053, 0.7189, 0.2227], ["Si", 0.3475, 0.9801, 0.7684], ["N", 0.9332, 0.7781, 0.3564], ["N", 0.2753, 0.2613, 0.338], ["N", 0.1886, 0.8871, 0.7361], ["N", 0.9073, 0.691, 0.714], ["Si", 0.9759, 0.4068, 0.3461], ["O", 0.3837, 0.1984, 0.8852], ["Si", 0.8404, 0.177, 0.5457], ["N", 0.6738, 0.3075, 0.8963], ["O", 0.9985, 0.1717, 0.2965], ["N", 0.2305, 0.6237, 0.442], ["N", 0.6932, 0.2814, 0.4449], ["Si", 0.2192, 0.9123, 0.4259], ["Si", 0.5005, 0.0344, 0.2733], ["O", 0.2938, 0.857, 0.553], ["Si", 0.6776, 0.9261, 0.8706], ["N", 0.1627, 0.9863, 0.2808], ["Si", 0.3884, 0.5696, 0.2978], ["O", 0.4757, 0.6191, 0.8088], ["O", 0.7028, 0.582, 0.7957], ["Si", 0.3989, 0.7367, 0.4694], ["N", 0.5524, 0.7421, 0.4473], ["Al", 0.6205, 0.6295, 0.8465], ["O", 0.4544, 0.9031, 0.4798], ["O", 0.9157, 0.15, 0.6943], ["N", 0.2707, 0.6522, 0.6221], ["Si", 0.0932, 0.8718, 0.333], ["Si", 0.3628, 0.8095, 0.8701], ["N", 0.7794, 0.7328, 0.631], ["O", 0.8633, 0.1396, 0.6014], ["Al", 0.2365, 0.202, 0.8488], ["O", 0.9669, 0.4135, 0.6374], ["O", 0.2014, 0.9938, 0.374], ["N", 0.1552, 0.7663, 0.308], ["O", 0.0742, 0.0752, 0.8703], ["O", 0.4904, 0.5241, 0.3253], ["Si", 0.0661, 0.6137, 0.436], ["O", 0.9757, 0.1976, 0.7856], ["O", 0.7083, 0.0394, 0.418], ["N", 0.7672, 0.0902, 0.8546], ["O", 0.5012, 0.1288, 0.5344], ["N", 0.71, 0.2063, 0.6617], ["Al", 0.8134, 0.7348, 0.7553], ["N", 0.4634, 0.436, 0.7412], ["Si", 0.129, 0.9952, 0.7598], ["O", 0.5466, 0.3144, 0.8142], ["N", 0.0582, 0.7714, 0.4415], ["Si", 0.4368, 0.3775, 0.6228], ["N", 0.2597, 0.0673, 0.8044], ["O", 0.2744, 0.3749, 0.8457], ["Si", 0.0785, 0.7307, 0.704], ["Si", 0.6419, 0.6518, 0.5875], ["Si", 0.8726, 0.6565, 0.6516], ["N", 0.548, 0.3484, 0.3759], ["Si", 0.3878, 0.9791, 0.5126], ["Si", 0.8984, 0.7661, 0.4219], ["N", 0.1004, 0.3695, 0.3664], ["O", 0.9561, 0.4996, 0.4757], ["O", 0.4889, 0.6994, 0.2627], ["Al", 0.3345, 0.0235, 0.8593], ["Si", 0.804, 0.3574, 0.6232], ["Si", 0.547, 0.3349, 0.8738], ["O", 0.9928, 0.7894, 0.8827], ["Al", 0.3115, 0.3066, 0.7006], ["N", 0.802, 0.25, 0.3498], ["O", 0.0013, 0.4461, 0.2874], ["N", 0.9851, 0.5454, 0.3789], ["O", 0.5289, 0.8794, 0.8939], ["N", 0.3973, 0.9238, 0.8184], ["O", 0.9844, 0.2987, 0.5199], ["Si", 0.7921, 0.106, 0.6548], ["N", 0.6725, 0.0491, 0.258], ["Si", 0.1931, 0.855, 0.2504], ["Al", 0.5755, 0.587, 0.4779], ["O", 0.7596, 0.0303, 0.5179], ["Al", 0.3231, 0.1345, 0.3204], ["N", 0.3013, 0.6402, 0.8783], ["Al", 0.644, 0.3359, 0.3202], ["O", 0.777, 0.4868, 0.6347], ["Al", 0.9419, 0.9146, 0.8531], ["Al", 0.3129, 0.785, 0.3441], ["N", 0.5396, 0.6886, 0.6268], ["Si", 0.8609, 0.5948, 0.3582], ["N", 0.0461, 0.7131, 0.64], ["O", 0.5689, 0.4881, 0.8864], ["Si", 0.82, 0.154, 0.8008], ["Al", 0.9792, 0.5873, 0.2734], ["N", 0.1481, 0.1368, 0.7272], ["O", 0.4774, 0.0849, 0.7318], ["O", 0.3786, 0.4567, 0.4135], ["O", 0.2476, 0.4312, 0.2777], ["Si", 0.091, 0.5829, 0.6324], ["O", 0.562, 0.4724, 0.5869], ["O", 0.2008, 0.5303, 0.7922], ["N", 0.7724, 0.5843, 0.4123], ["Si", 0.3735, 0.598, 0.6478], ["Si", 0.638, 0.2062, 0.7184], ["Si", 0.3008, 0.5329, 0.8365], ["Si", 0.6764, 0.7835, 0.6659], ["Al", 0.7265, 0.8656, 0.4949], ["N", 0.1124, 0.5972, 0.7055], ["Si", 0.6499, 0.4116, 0.4286], ["O", 0.1588, 0.3706, 0.7195], ["O", 0.3143, 0.8602, 0.3998], ["O", 0.9623, 0.8953, 0.7863], ["Si", 0.4967, 0.6069, 0.745], ["H", 0.7122, 0.0777, 0.2233], ["H", 0.3802, 0.8818, 0.205], ["H", 0.1113, 0.0308, 0.2642], ["H", 0.0182, 0.7168, 0.1882], ["H", 0.7277, 0.3516, 0.9273], ["H", 0.6882, 0.228, 0.8847], ["H", 0.0925, 0.8143, 0.8899], ["H", 0.9358, 0.7282, 0.9092]]}, "definitions": "The barrier for holes is the channel's valence edge less the insulator's, and that for electrons is the insulator's conduction edge less the channel's. By our own rule, the glass's valence edge passes over one filled level for every 20 anions, which in oxides usually puts it 0.2 to 0.7 eV under the highest, and with nitrogen can put it further. Its conduction edge passes over up to as many empty levels that are spread over fewer than ten atoms.", "run_times": ["r²SCAN and HSE06 on the channel in our DFT code, 2 runs (3 to 12 atoms): 8 to 30 s each on 16 vCPUs (AMD EPYC, Intel Xeon).", "melt, quench and vibrations of the glass with PET-MAD, 6 runs (124 atoms): 2,562 to 3,800 s each on 4 vCPUs (AMD EPYC).", "r²SCAN relaxation of the glass in our DFT code, 6 runs (124 atoms): 82 to 322 s each on 16 vCPUs (AMD EPYC, Intel Xeon).", "levels of the glass in our DFT code, once with HSE06 and twice with dielectric-dependent PBE0, 6 runs (124 atoms): 240 to 288 s each on 16 vCPUs (AMD EPYC).", "melt and quench of the film with PET-MAD, 16 runs (150 atoms): 2,241 to 3,450 s each on 4 vCPUs (AMD EPYC).", "relaxation of the sheet on the film with PET-MAD and D3, 16 runs (186 atoms): 435 to 943 s each on 4 vCPUs (AMD EPYC).", "r²SCAN+rVV10 relaxation of the stack in our DFT code, 16 runs (186 atoms): 49 to 140 s each on 16 vCPUs (AMD EPYC, Intel Xeon)."]}